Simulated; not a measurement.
{"formula": "Na2CrHf2Te6", "space_group": "C2/m", "property": "electric field gradients and quadrupole couplings", "method": {"name": "r²SCAN+rVV10", "program": "dft", "known_error": "In our tests on 74 crystals, none a known magnet or with a U, 83 quadrupole couplings lay typically 10% from the measured ones, but small ones can be far off, and in four salts with nearly degenerate d orbitals Fe's Mössbauer splittings were mostly 1.6 to 3 times too large."}, "notes": ["The gradients are for atoms at rest. Vzz is the tensor's principal value of largest size. A coupling is the size of eQVzz/h, for the isotope's tabulated quadrupole moment Q (Stone, IAEA, INDC(NDS)-0833, 2021). A site's number counts its element's sites in the structure's order.", "Spin–orbit coupling is left out, which can move the gradients at and beside Hf and Te. In our tests it moved some heavy elements' by next to nothing, and Bi's in Bi₂Se₃ by over half.", "The gradients are those of the magnetic state, whose order, uneven filling of the orbitals or slight distortion can give a site a gradient or an asymmetry that the structure's symmetry forbids. Where it makes a site's atoms differ, the largest is given. An NQR line leaves out the hyperfine field of that order, which would split it.", "The remaining notes are on the crystal's structure and ground state.", "r²SCAN+rVV10 can give a metal moments that are too large, or that the real one lacks, and can choose the wrong order.", "r²SCAN puts the magnetic metals Cr, Fe and Co too low in energy beside many of their compounds, so this crystal's energy above the hull may be too high."], "caution": "Some of these results are doubtful; see the notes after them.", "values": {"sites": {"Na": {"Vzz_1e21_V_per_m2": 0.12, "asymmetry": 0.94, "Vzz_axis": "at 28° to its shortest bond (to Te)", "isotope": "23Na", "quadrupole_coupling_size_MHz": 0.3, "highest_NQR_line_MHz": 0.17}, "Cr": {"Vzz_1e21_V_per_m2": 4.92, "asymmetry": 0.25, "isotope": "53Cr", "quadrupole_coupling_size_MHz": 17.9, "highest_NQR_line_MHz": 9.02}, "Hf": {"Vzz_1e21_V_per_m2": -5.76, "asymmetry": 0.53, "isotope": "177Hf", "quadrupole_coupling_size_MHz": 470, "highest_NQR_line_MHz": 97.8}, "Te1": {"Vzz_1e21_V_per_m2": 7.01, "asymmetry": 0.41}, "Te2": {"Vzz_1e21_V_per_m2": 3.85, "asymmetry": 0.76}}}, "structure": {"cell": {"a": 7.055, "b": 12.297, "c": 7.84, "beta": 107.57}, "sites": [["Na", "4g", 0, 0.164, 0], ["Cr", "2c", 0, 0, 0.5], ["Hf", "4h", 0, 0.327, 0.5], ["Te", "4i", 0.2559, 0, 0.2884], ["Te", "8j", 0.2485, 0.1635, 0.7257]], "relaxed_in": "r²SCAN+rVV10", "starting_structure": "a calculated one from the Alexandria database"}, "ground_state": {"method": "r²SCAN+rVV10", "program": "dft", "energy_above_hull_meV_per_atom": 38, "magnetic_order": "ferromagnetic", "kind_of_order_is_decided_in_this_method": false}, "notes_on_the_results": {"notes": ["At Cr, Hf, Te1 and Te2, a coarser mesh of k-points may change the gradient by up to a quarter, or by 0.04 × 10²¹ V/m² where it is small.", "Where the asymmetry is near 1, Vzz's sign and axis say little.", "The remaining notes are on the crystal's structure and ground state.", "The magnetic order is undecided, since the lowest states are too close to rank with confidence.", "The ground state's bands, in r²SCAN+rVV10, touch or overlap only slightly, and that functional can close a real gap."]}, "run_times": {"this_property": ["r²SCAN+rVV10 single point with electric field gradients, 2 runs (11 atoms, spin-polarised): 2.3 min (294 k-points) and 3.1 min (648 k-points) on 16 vCPUs (Intel Xeon)."]}}